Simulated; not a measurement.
{"formula": "LaIr2B2", "space_group": "Fddd", "property": "orbital make-up of the electronic states", "method": {"name": "r²SCAN, with Löwdin's projections of the states", "program": "our DFT code", "known_error": "In our tests on 61 crystals, our DFT code and VASP agreed within 0.05 eV on a centre and 1 point on a share nine times in ten, but another choice of orbitals often changes a share by 10 to 60% of itself, and typically moves a centre by 0.1 eV, or by 0.3 for an early metal's d and 0.7 for a metal's p."}, "notes": ["Our DFT code projects the states on free atoms' orbitals, made orthogonal by Löwdin's method, and our own script averages over energy, so counts and shares are approximate.", "A shell's centre is the mean energy of the middle 80% of its filled states, over all its element's atoms, and its marks are the means around their 10% and 90% points. Its count includes its share of the bonds, so a formally empty shell has one too.", "Energies are from the Fermi level, and states are counted down to −12 eV, or −17 for La 5d and B 2p. A shell may have gaps between its marks, so its centre is a mean and needn't be a level. Weight in a distant band can pull a mark far out, and the centre too.", "Densities of states are of both spins, and are converged to about 5%, except beside narrow peaks and in dips. Those at the Fermi level are averaged over about 0.1 eV, so beside a steep edge they take in its tail.", "The rest of the states lies in shells that aren't named, such as most elements' outer s, or in no orbital, as between the atoms. Most metals' empty p shells aren't projected on, so their neighbours' counts and shares take in part of that weight.", "The d shell of La is wide enough to take in part of the neighbours' states, so its weight in the filled states and at the Fermi level can be too high.", "The f shell of La is empty in the free atom, so its count is mixed in from other states, and its weight in the filled states and at the Fermi level depends much on the projection.", "These states are calculated without spin–orbit coupling, which would split Ir 5d."], "values": {"filled_shells": {"La 5d": {"electrons_per_atom": 2.0, "centre_eV": -3.39, "lower_mark_eV": -8.1, "upper_mark_eV": -0.4}, "La 4f": {"electrons_per_atom": 0.2, "centre_eV": -2.62, "lower_mark_eV": -6.2, "upper_mark_eV": -0.3}, "Ir 5d": {"electrons_per_atom": 7.8, "centre_eV": -4.08, "lower_mark_eV": -7.2, "upper_mark_eV": -2.0}, "B 2p": {"electrons_per_atom": 2.4, "centre_eV": -4.44, "lower_mark_eV": -6.9, "upper_mark_eV": -1.4}}, "states_at_the_fermi_level_per_eV_per_atom": 0.41, "mean_states_per_eV_per_atom_in_ranges_from_the_fermi_level": {"−1.5 to 0 eV": 0.27, "−0.3 to 0 eV": 0.38, "0 to 0.3 eV": 0.41, "0 to 1.5 eV": 0.47}, "shares_at_the_fermi_level_percent": {"La 5d": 39, "Ir 5d": 30, "B 2p": 17, "La 4f": 4, "the rest": 10}, "states_at_the_fermi_level_per_eV_per_atom_of_its_element": {"La 5d": 0.79, "La 4f": 0.084, "Ir 5d": 0.3, "B 2p": 0.18}}, "structure": {"origin_choice": 2, "cell": {"a": 6.139, "b": 9.424, "c": 10.602}, "sites": [["La", "8a", 0.125, 0.125, 0.125], ["Ir", "16g", 0.125, 0.125, 0.494], ["B", "16f", 0.125, 0.448, 0.125]], "relaxed_in": "r²SCAN", "starting_structure": "a calculated one from the Open Quantum Materials Database"}, "ground_state": {"method": "r²SCAN", "program": "our DFT code", "energy_above_hull_meV_per_atom": 0, "magnetic_order": "none"}, "notes_on_the_results": {"notes": ["Within 1.5 eV of the Fermi level the density of states, per eV and atom and averaged over about 0.1 eV, is highest (0.62) at +1.35 eV. Within 1.5 eV of the Fermi level it is lowest (0.21) at −0.50 eV."]}, "run_times": {"this_property": ["Our DFT code, r²SCAN single point with density of states (10 atoms, 8×8×8 k-mesh, 14×14×14 k-mesh for the density of states): 44 s on 16 vCPUs (Intel Xeon)."]}}